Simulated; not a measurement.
{"material": "amorphous SiO₂/largely crystalline HfO₂ with an oxide layer of 50% Al and 50% Na", "family": "dipole layers between amorphous silica and largely crystalline hafnia", "design": {"dopant": "Na", "codopant": "Al", "share": 50}, "added_cations_1e14_per_cm2": {"Al": 3.63, "Na": 3.63}, "method": "Learned potentials made this structure. NEP89 quenched the two films, and PET-MAD relaxed them, and then, with every mass set to 25 u, melted the middle of the stack at 5000 K, held it at 3200 K for 4.5 ps, cooled it to 1400 K in 9 ps and then to 100 K, and relaxed it. r²SCAN at 500 eV (PAW, Γ point, dipole correction) then relaxed it for up to 12 steps, towards 0.12 eV/Å. Atoms tagged 0 stayed where the potentials put them, and those tagged 2 moved as one body. The undoped stacks' and crystalline oxides' values were calculated beforehand in the DFT code, with the same PAW files. A threshold shift is the vacuum step of a blank, which is the same stack with a layer of HfO₂, less this stack's.", "check_against_measurements": "This method missed its check: for six elements, differences between mean shifts were 0.32 V off, where 0.25 was allowed and predicting no change gives 0.44. That supports a large change's direction, and not its size. The other quantities are unchecked. Measured with Al alone, in other stacks: +40 mV for each 10¹⁴/cm² (Suarez-Segovia et al., IEEE Electron Device Letters), and +0.12 V for 0.56 nm of its oxide (Zheng et al., IEEE Transactions on Electron Devices, 2022). No measured shift was compared for Na.", "limits": "There is no silicon channel, gate metal or fixed charge, and the layer was put at the interface by hand. The potentials have no explicit long-range electrostatics. PET-MAD's energies favour large dipoles more than r²SCAN's do, so it probably exaggerates differences between layers. The slab's free faces can set its gap. The melt's height is fixed by an assumed volume for each oxide, which the added thickness mostly repeats.", "note": "This is one small glass. Its step scatters from glass to glass by 0.6 to 1.2 V, depending on the layer, so only the mean of many is a prediction. A state's shares are as the DFT code divides it among the atoms, and another division would give other shares.", "zero_of_the_shifts": "The blank only adds HfO₂ to HfO₂, which should shift nothing, yet its vacuum step lies 0.26 ± 0.05 V from that of the stack with no layer, for an unknown cause. So the zero of these shifts is unsure by about that much, and those from the blank were mostly more negative than the measured ones.", "threshold_shift_of_all_cells_V": {"mean": -0.811, "standard_error": 0.077, "cells": 125, "mean_from_the_stack_with_no_layer": -0.545}, "r2SCAN": {"vacuum_step_hafnia_less_silica_eV": -0.776, "slab_gap_eV": 3.829, "highest_filled_state_shares": {"O": 0.95, "Si": 0.0, "Hf": 0.05, "Al": 0.0, "Na": 0.0}, "lowest_empty_state_shares": {"O": 0.4, "Si": 0.0, "Hf": 0.59, "Al": 0.0, "Na": 0.0}, "threshold_shift_V": -1.168, "largest_force_left_eV_per_angstrom": 0.077, "dopants": {"Al": {"effective_coordination_number": 3.85, "oxygen_bond_angstrom": 1.781, "share_of_its_oxygens_on_Si": 0.4, "share_of_its_oxygens_on_Hf": 0.6}, "Na": {"effective_coordination_number": 4.35, "oxygen_bond_angstrom": 2.446, "share_of_its_oxygens_on_Si": 0.85, "share_of_its_oxygens_on_Hf": 0.35}}, "Si_O_Si_bridges": 40, "oxygens_on_one_Si": 16, "O_O_bonds": 0}, "structure_from_the_learned_potentials": {"cell_angstrom": [10.5, 10.5, 28.0], "elements": "O O O O O Si Si O Si Si Si Si O O O O O O Si O O O Si O Si Si O Si Si O O O O O O Si O O O O Si O O O O Si Si Si O O O Si Si Si O O O O O O O Si O O O Si O O Si Si O O Hf Hf O Hf Hf O Hf O O O O O Hf O O O O Hf O O Hf Hf Hf Hf Hf O Hf O O Hf Hf O O O O O O O O Hf O O Hf O Hf O O O O O Hf O O Hf O O O O O Hf O O O O Hf O Hf O O O Hf O O Al Na Na Al O O O Na O O O Al Na O Al", "tags": "1110001010101101001111000100110001011100111010110101001111011100011100002121211222111211111221211111222121112222222222212111111221222111211212221111111111111111", "positions_angstrom": [[7.637, 0.606, 9.964], [1.009, 8.051, 9.146], [10.423, 8.583, 12.657], [3.056, 2.138, 5.166], [9.836, 2.84, 7.459], [6.588, 8.017, 8.415], [9.486, 7.318, 13.256], [6.633, 6.939, 7.211], [2.623, 8.203, 9.124], [5.746, 5.693, 6.723], [3.96, 3.345, 10.818], [9.728, 3.36, 5.904], [9.258, 6.668, 9.803], [3.332, 0.419, 13.171], [7.892, 8.933, 8.261], [0.966, 0.129, 11.437], [4.562, 0.267, 6.333], [6.863, 2.815, 7.399], [7.902, 6.508, 10.698], [0.922, 2.514, 12.267], [7.558, 2.436, 11.873], [6.716, 7.315, 9.88], [1.737, 2.535, 6.0], [1.404, 1.349, 7.076], [3.181, 6.99, 6.579], [0.341, 6.642, 9.631], [0.522, 5.616, 8.408], [4.098, 9.515, 7.2], [10.047, 9.843, 11.697], [4.906, 8.793, 13.664], [2.936, 9.624, 8.351], [5.341, 8.984, 8.089], [10.031, 4.957, 6.029], [9.537, 9.417, 10.226], [1.696, 6.51, 6.178], [1.329, 1.685, 10.965], [3.208, 7.757, 10.567], [3.406, 4.892, 10.659], [3.284, 7.019, 8.213], [5.412, 4.876, 8.085], [4.855, 10.423, 13.344], [0.4, 1.858, 9.596], [4.675, 3.264, 12.247], [1.871, 3.975, 6.768], [2.822, 2.195, 10.53], [6.883, 3.196, 5.804], [2.797, 6.297, 11.293], [3.694, 6.266, 16.262], [3.531, 8.483, 6.077], [3.152, 6.629, 12.822], [0.426, 2.668, 5.044], [4.771, 1.769, 15.675], [5.512, 3.273, 8.199], [0.095, 1.511, 8.031], [0.559, 0.346, 17.914], [7.62, 4.928, 10.859], [1.18, 6.166, 10.942], [5.797, 6.07, 12.506], [6.562, 4.777, 5.674], [6.043, 0.158, 12.154], [8.748, 0.137, 12.342], [8.608, 10.088, 9.097], [9.449, 0.382, 7.933], [4.343, 6.039, 5.999], [8.344, 2.953, 5.196], [7.41, 0.864, 11.614], [5.223, 2.997, 9.761], [8.34, 7.137, 12.123], [0.892, 5.282, 6.869], [4.426, 1.811, 5.957], [4.299, 2.592, 7.38], [5.72, 2.302, 5.109], [7.437, 1.897, 22.526], [0.476, 2.098, 18.935], [2.184, 0.754, 22.946], [0.321, 5.393, 18.439], [3.936, 1.904, 22.526], [2.331, 6.088, 15.467], [7.271, 6.183, 18.799], [2.181, 6.007, 22.954], [0.433, 3.157, 20.947], [9.184, 8.447, 22.895], [7.396, 7.883, 17.54], [3.85, 7.742, 16.962], [3.93, 3.664, 18.803], [5.688, 0.753, 22.949], [4.348, 0.64, 16.773], [2.144, 4.512, 19.395], [2.534, 9.508, 19.217], [7.559, 9.85, 18.261], [2.679, 1.995, 18.781], [0.431, 5.682, 21.139], [3.932, 7.157, 22.523], [0.559, 8.748, 18.746], [9.184, 9.815, 21.417], [6.43, 4.226, 12.429], [7.298, 2.781, 18.762], [5.3, 2.052, 19.053], [9.159, 7.598, 16.508], [8.698, 7.827, 14.569], [9.182, 6.005, 22.956], [0.433, 1.9, 22.526], [5.685, 9.818, 21.421], [9.222, 9.64, 19.338], [5.684, 6.009, 22.953], [3.418, 2.416, 15.096], [8.965, 4.782, 19.309], [0.45, 8.603, 16.685], [7.436, 0.432, 21.128], [5.683, 3.196, 22.901], [9.185, 3.192, 22.909], [2.183, 9.821, 21.417], [2.18, 8.448, 22.889], [0.433, 8.408, 20.936], [7.434, 7.154, 22.526], [0.433, 0.435, 21.131], [9.183, 4.564, 21.434], [7.443, 3.155, 20.947], [5.68, 8.45, 22.895], [5.518, 6.909, 19.276], [3.934, 8.409, 20.937], [0.869, 3.632, 14.683], [1.783, 1.983, 14.124], [1.739, 7.009, 18.804], [0.361, 3.527, 17.703], [4.073, 0.519, 18.664], [7.206, 5.115, 17.117], [7.438, 8.404, 20.939], [3.933, 5.682, 21.14], [5.624, 9.761, 19.22], [3.937, 0.435, 21.133], [5.684, 4.57, 21.431], [2.186, 3.195, 22.901], [10.312, 5.85, 16.454], [5.912, 4.415, 19.329], [10.409, 6.072, 13.662], [0.432, 7.156, 22.523], [4.975, 6.023, 15.188], [3.723, 7.572, 18.929], [9.182, 0.748, 22.947], [9.628, 7.147, 18.561], [7.436, 5.681, 21.14], [2.181, 4.568, 21.43], [3.936, 3.157, 20.944], [9.046, 2.002, 19.267], [6.228, 4.618, 15.726], [2.208, 8.885, 13.346], [9.481, 3.569, 13.359], [10.479, 10.324, 16.34], [7.101, 4.229, 14.259], [5.554, 3.063, 16.32], [7.228, 1.157, 17.636], [8.468, 3.16, 9.732], [3.892, 5.215, 17.492], [0.656, 0.602, 14.957], [8.767, 9.785, 16.49], [4.773, 6.994, 13.517], [7.534, 9.886, 14.534], [5.574, 0.85, 14.544], [0.816, 5.338, 15.041]]}, "structure_after_r2SCAN": {"cell_angstrom": [10.5, 10.5, 28.0], "elements": "O O O O O Si Si O Si Si Si Si O O O O O O Si O O O Si O Si Si O Si Si O O O O O O Si O O O O Si O O O O Si Si Si O O O Si Si Si O O O O O O O Si O O O Si O O Si Si O O Hf Hf O Hf Hf O Hf O O O O O Hf O O O O Hf O O Hf Hf Hf Hf Hf O Hf O O Hf Hf O O O O O O O O Hf O O Hf O Hf O O O O O Hf O O Hf O O O O O Hf O O O O Hf O Hf O O O Hf O O Al Na Na Al O O O Na O O O Al Na O Al", "tags": "1110001010101101001111000100110001011100111010110101001111011100011100002121211222111211111221211111222121112222222222212111111221222111211212221111111111111111", "positions_angstrom": [[7.62, 0.633, 9.897], [1.004, 8.062, 9.111], [10.463, 8.721, 12.605], [3.056, 2.138, 5.166], [9.836, 2.84, 7.459], [6.588, 8.017, 8.415], [9.507, 7.506, 13.237], [6.633, 6.939, 7.211], [2.614, 8.208, 9.112], [5.746, 5.693, 6.723], [3.981, 3.38, 10.797], [9.728, 3.36, 5.904], [9.256, 6.751, 9.799], [3.326, 0.465, 13.001], [7.892, 8.933, 8.261], [0.943, 0.285, 11.45], [4.562, 0.267, 6.333], [6.863, 2.815, 7.399], [7.914, 6.572, 10.722], [0.914, 2.737, 12.16], [7.512, 2.487, 11.777], [6.715, 7.326, 9.879], [1.737, 2.535, 6.0], [1.404, 1.349, 7.076], [3.181, 6.99, 6.579], [0.33, 6.664, 9.613], [0.522, 5.616, 8.408], [4.098, 9.515, 7.2], [10.045, 9.974, 11.666], [4.853, 8.802, 13.474], [2.936, 9.624, 8.351], [5.341, 8.984, 8.089], [10.031, 4.957, 6.029], [9.572, 9.49, 10.203], [1.696, 6.51, 6.178], [1.337, 1.805, 10.933], [3.183, 7.776, 10.561], [3.403, 4.906, 10.561], [3.284, 7.019, 8.213], [5.412, 4.876, 8.085], [4.821, 10.436, 13.201], [0.398, 1.926, 9.572], [4.681, 3.357, 12.234], [1.871, 3.975, 6.768], [2.846, 2.234, 10.496], [6.883, 3.196, 5.804], [2.796, 6.281, 11.239], [3.875, 6.441, 16.138], [3.531, 8.483, 6.077], [3.18, 6.566, 12.762], [0.426, 2.668, 5.044], [4.793, 1.842, 15.496], [5.512, 3.273, 8.199], [0.095, 1.511, 8.031], [0.551, 0.876, 17.823], [7.747, 4.974, 10.877], [1.173, 6.17, 10.914], [5.827, 6.13, 12.294], [6.562, 4.777, 5.674], [6.025, 0.192, 12.037], [8.718, 0.224, 12.286], [8.601, 10.101, 9.08], [9.449, 0.382, 7.933], [4.343, 6.039, 5.999], [8.344, 2.953, 5.196], [7.38, 0.918, 11.528], [5.247, 3.002, 9.76], [8.355, 7.254, 12.127], [0.892, 5.282, 6.869], [4.426, 1.811, 5.957], [4.299, 2.592, 7.38], [5.72, 2.302, 5.109], [7.485, 2.402, 22.49], [0.508, 2.609, 18.88], [2.232, 1.259, 22.909], [0.498, 5.951, 18.447], [3.984, 2.409, 22.489], [2.465, 6.401, 15.397], [7.256, 6.403, 18.719], [2.229, 6.512, 22.917], [0.482, 3.662, 20.911], [9.232, 8.952, 22.859], [7.536, 8.034, 17.493], [4.134, 7.854, 16.89], [3.944, 4.115, 18.793], [5.737, 1.258, 22.913], [4.366, 0.856, 16.724], [2.243, 5.082, 19.351], [2.582, 10.109, 19.192], [7.578, 10.096, 18.25], [2.696, 2.482, 18.725], [0.48, 6.187, 21.102], [3.98, 7.662, 22.487], [0.673, 9.287, 18.686], [9.233, 10.32, 21.38], [6.478, 4.285, 12.369], [7.3, 3.196, 18.624], [5.312, 2.513, 18.937], [9.342, 8.006, 16.463], [8.763, 8.106, 14.534], [9.23, 6.51, 22.92], [0.482, 2.405, 22.49], [5.734, 10.323, 21.384], [9.255, 10.136, 19.289], [5.732, 6.514, 22.916], [3.43, 2.481, 14.949], [9.077, 5.426, 19.277], [0.556, 9.126, 16.595], [7.485, 0.937, 21.092], [5.732, 3.7, 22.864], [9.233, 3.697, 22.872], [2.231, 10.326, 21.381], [2.229, 8.953, 22.853], [0.481, 8.913, 20.9], [7.483, 7.659, 22.489], [0.481, 0.94, 21.094], [9.232, 5.069, 21.398], [7.492, 3.66, 20.911], [5.728, 8.955, 22.859], [5.579, 7.308, 19.268], [3.983, 8.914, 20.901], [0.969, 3.956, 14.634], [1.732, 2.275, 14.041], [1.979, 7.61, 18.736], [0.491, 4.084, 17.701], [4.078, 1.01, 18.604], [7.217, 4.981, 17.171], [7.487, 8.909, 20.903], [3.981, 6.186, 21.104], [5.518, 10.06, 19.11], [3.986, 0.94, 21.097], [5.732, 5.074, 21.394], [2.234, 3.7, 22.864], [10.468, 6.293, 16.415], [5.921, 4.847, 19.324], [10.45, 6.283, 13.652], [0.48, 7.661, 22.486], [5.122, 6.149, 15.029], [3.961, 8.259, 18.831], [9.231, 1.254, 22.91], [9.903, 7.716, 18.472], [7.484, 6.186, 21.103], [2.229, 5.073, 21.393], [3.984, 3.662, 20.907], [9.086, 2.611, 19.157], [6.326, 4.688, 15.615], [2.308, 8.9, 13.089], [9.596, 4.029, 13.268], [10.436, 10.785, 16.295], [7.268, 4.467, 14.142], [5.727, 3.074, 15.94], [7.257, 1.416, 17.763], [8.576, 3.227, 9.722], [4.078, 5.192, 17.154], [0.47, 1.032, 14.848], [8.754, 10.117, 16.488], [4.819, 7.017, 13.362], [7.588, 10.141, 14.47], [5.539, 0.798, 14.444], [0.933, 5.653, 15.027]]}, "run_times": ["melt and quench of 2 cells with the learned potential PET-MAD, 64 runs (160 atoms): 2,497 to 6,176 s each on 4 vCPUs (AMD EPYC, Intel Xeon).", "r²SCAN relaxation, 125 runs (160 atoms): 102 to 936 s each on 16 vCPUs (AMD EPYC, Intel Xeon).", "HSE06 single point, 4 runs (160 atoms): 386 to 855 s each on 16 vCPUs (AMD EPYC, Intel Xeon)."]}